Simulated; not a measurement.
{"formula": "LiGaS2", "space_group": "Pna2_1", "property": "effective masses", "method": {"name": "r²SCAN without spin–orbit coupling or phonons, as the bare bands' conductivity masses, averaged over each edge's carriers at 300 K", "program": "The DFT code and BoltzTraP2 26.3.1", "known_error": "In our tests against HSE06 with spin–orbit coupling, r²SCAN's mean masses were 8% off for the electrons of 12 semiconductors and 13% off for the holes of nine, which were mostly too light."}, "notes": ["A carrier's mass is the harmonic mean over directions.", "The distance to the next band is the least at one k-point, among the states within 0.1 eV of the edge.", "The remaining notes are on the crystal's structure and ground state.", "The gap in r²SCAN is typically 20 to 30% too narrow, by our tests."], "values": {"electron_mass_mₑ": 0.45, "electron_masses_by_direction_mₑ": {"along c": 0.37, "along b": 0.44, "along a": 0.57}, "electron_density_of_states_mass_mₑ": 0.43, "effective_density_of_conduction_states_at_300_K_per_cm3": 7e+18, "conduction_bottom_at": "Γ", "distance_to_the_next_conduction_band_eV": 0.38, "hole_mass_mₑ": 1.2, "hole_masses_by_direction_mₑ": {"along a": 0.63, "along b": 1.9, "along c": 2.2}, "hole_density_of_states_mass_mₑ": 1.4, "effective_density_of_valence_states_at_300_K_per_cm3": 4.2e+19, "valence_top_at": "Γ", "distance_to_the_next_valence_band_eV": 0.02}, "structure": {"cell": {"a": 6.532, "b": 7.87, "c": 6.244}, "sites": [["Li", "4a", 0.0854, 0.1224, 0], ["Ga", "4a", 0.0734, 0.626, 0.0037], ["S", "4a", 0.0663, 0.6163, 0.3699], ["S", "4a", 0.0944, 0.1363, 0.3892]], "relaxed_in": "r²SCAN", "starting_structure": "a measured one from the Crystallography Open Database"}, "ground_state": {"method": "r²SCAN", "program": "dft", "energy_above_hull_meV_per_atom": 0, "magnetic_order": "none"}, "run_times": {"this_property": ["r²SCAN single point with band energies, 6 runs (16 atoms, 36 k-points): from 10 s (bands at 39 k-points) to 27 s (bands at 320 k-points) on 16 vCPUs (AMD EPYC), summing to 1.9 min.", "BoltzTraP2, band interpolation and Boltzmann transport (16 atoms, 8 bands, 523 irreducible k-points): 15 s on 4 vCPUs (AMD EPYC).", "Together these used 32 vCPU-minutes."]}}